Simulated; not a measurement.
{"series": "A molecule breaks one of a surface atom's bonds (the etchant: H₂O₂; the proton's relay: none; the surface: Si(100)-(2×1), with one H on each dimer atom; the site: 1; the bond: to *Si (a back bond); the atom's end groups: H; the atom's bonds to the solid: 3)", "what_changes": "the O atoms in its back bonds", "about": "These values are gathered from the members' own records, and the series may have further members that aren't given here. A pair of members is compared in the methods that have both. The methods disagree on it if two put it in opposite orders, each by more than any stated margin, and it's otherwise too close to tell if one is within that margin. Signs are counted likewise. A percentage is null where the mean size is within the margin. Agreement between methods doesn't show that they're right.", "quantities": [{"quantity": "the reaction energy, in eV", "methods_and_checks": ["Plane-wave PAW DFT on slabs in the DFT code, with no zero-point terms. A learned potential proposed the structures, r²SCAN+rVV10 converged them, and any other method is a single point on those. Where 17 saddles from the same search were set against experiments, mostly for small molecules on silicon and metals, r²SCAN+rVV10's energy from the gas was off by 0.38 eV on average (70% of their mean size), and too low in 16. Against seven measured activation energies of eliminations from silanes, halodisilanes and germanes in the gas, r²SCAN+rVV10 with zero-point terms was off by 0.18 eV on average (8%), and missed our mark on the changes between like reactions (0.28 eV off, or about 100% of their mean size). On those molecules ωB97M-V (7%) and CCSD(T) (5%) met our marks. The highest step of one atom's removal didn't predict the measured activation energies of eight whole etches of Si and SiO₂, and missed our mark. Three of those, all by halogens or their atoms, had a stage for which no path to a stable product was found, and the other five were off by 0.8 eV on average (about 80%). RPBE has no dispersion term, so can put a state that dispersion binds, as it does a large adsorbed molecule, far too high. The methods' agreement is therefore also counted without it."], "members": [{"member": "0", "note": "Its own record lists a doubt. A search for the etchant's first reaction there has a record of its own.", "r²SCAN+rVV10": -4.17, "HSE06-D3(BJ)": -4.0, "rev-vdW-DF2": -3.87, "RPBE": -3.15, "ωB97M-V": -4.27}, {"member": "1", "note": "Its own record lists a doubt. A search for the etchant's first reaction there has a record of its own.", "r²SCAN+rVV10": -5.05, "HSE06-D3(BJ)": -4.83, "rev-vdW-DF2": -4.72, "RPBE": -4.0, "ωB97M-V": -5.11}], "agreement": {"margin": 0.03, "all methods but RPBE": {"on_each_member's_sign": {"agree": 2, "disagree": 0}, "on_each_pair's_order": {"agree": 1, "disagree": 0}}, "all methods": {"on_each_member's_sign": {"agree": 2, "disagree": 0}, "on_each_pair's_order": {"agree": 1, "disagree": 0}}, "HSE06-D3(BJ) against r²SCAN+rVV10": {"on_each_member's_sign": {"agree": 2, "disagree": 0}, "on_each_pair's_order": {"agree": 1, "disagree": 0}, "mean_difference": 0.195, "mean_absolute_difference_as_percent_of_the_mean_size": 4.2, "mean_absolute_difference_in_changes_between_members_as_percent_of_their_mean_size": 5.7}, "rev-vdW-DF2 against r²SCAN+rVV10": {"on_each_member's_sign": {"agree": 2, "disagree": 0}, "on_each_pair's_order": {"agree": 1, "disagree": 0}, "mean_difference": 0.315, "mean_absolute_difference_as_percent_of_the_mean_size": 6.8, "mean_absolute_difference_in_changes_between_members_as_percent_of_their_mean_size": 3.4}, "ωB97M-V against r²SCAN+rVV10": {"on_each_member's_sign": {"agree": 2, "disagree": 0}, "on_each_pair's_order": {"agree": 1, "disagree": 0}, "mean_difference": -0.08, "mean_absolute_difference_as_percent_of_the_mean_size": 1.7, "mean_absolute_difference_in_changes_between_members_as_percent_of_their_mean_size": 4.5}, "RPBE against r²SCAN+rVV10": {"on_each_member's_sign": {"agree": 2, "disagree": 0}, "on_each_pair's_order": {"agree": 1, "disagree": 0}, "mean_difference": 1.03, "mean_absolute_difference_as_percent_of_the_mean_size": 22.5, "mean_absolute_difference_in_changes_between_members_as_percent_of_their_mean_size": 3.4}}}]}